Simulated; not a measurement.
{"formula": "Ti10CoSb5", "space_group": "I422", "property": "electric field gradients and quadrupole couplings", "method": {"name": "r²SCAN", "program": "dft", "known_error": "In our tests on 74 crystals, none a known magnet or with a U, 83 quadrupole couplings lay typically 10% from the measured ones, but small ones can be far off, and in four salts with nearly degenerate d orbitals Fe's Mössbauer splittings were mostly 1.6 to 3 times too large."}, "notes": ["The gradients are for atoms at rest. Vzz is the tensor's principal value of largest size. A coupling is the size of eQVzz/h, for the isotope's tabulated quadrupole moment Q (Stone, IAEA, INDC(NDS)-0833, 2021). A site's number counts its element's sites in the structure's order.", "Spin–orbit coupling is left out, which can move the gradients at and beside Sb. In our tests it moved some heavy elements' by next to nothing, and Bi's in Bi₂Se₃ by over half.", "The gradients are those of the magnetic state, whose order, uneven filling of the orbitals or slight distortion can give a site a gradient or an asymmetry that the structure's symmetry forbids. Where it makes a site's atoms differ, the largest is given. An NQR line leaves out the hyperfine field of that order, which would split it.", "The remaining notes are on the crystal's structure and ground state.", "r²SCAN puts the magnetic metals Cr, Fe and Co too low in energy beside many of their compounds, so one that has been made can seem unstable, most of all where that element is among its competing phases.", "r²SCAN can give a metal moments that are too large, or that the real one lacks, and can choose the wrong order."], "caution": "Some of these results are doubtful; see the notes after them.", "values": {"sites": {"Ti1": {"Vzz_1e21_V_per_m2": -2.51, "asymmetry": 0.24, "isotope": "49Ti", "quadrupole_coupling_size_MHz": 15.0, "highest_NQR_line_MHz": 3.2}, "Ti2": {"Vzz_1e21_V_per_m2": -2.42, "asymmetry": 0.34, "isotope": "49Ti", "quadrupole_coupling_size_MHz": 14.4, "highest_NQR_line_MHz": 3.06}, "Co": {"Vzz_1e21_V_per_m2": 2.57, "asymmetry": 0.01, "isotope": "59Co", "quadrupole_coupling_size_MHz": 26.1, "highest_NQR_line_MHz": 5.58}, "Sb1": {"Vzz_1e21_V_per_m2": 2.03, "asymmetry": 0.06, "Vzz_axis": "along c (towards a neighbouring Co)", "isotope": "121Sb", "quadrupole_coupling_size_MHz": 26.7, "highest_NQR_line_MHz": 8.0}, "Sb2": {"Vzz_1e21_V_per_m2": 13.3, "asymmetry": 0.68, "Vzz_axis": "at 62° to its shortest bond (to Ti)", "isotope": "121Sb", "quadrupole_coupling_size_MHz": 174, "highest_NQR_line_MHz": 48.7}}}, "structure": {"cell": {"a": 10.45, "c": 5.228}, "sites": [["Ti", "4c", 0, 0.5, 0], ["Ti", "16k", 0.0748, 0.2177, 0.2384], ["Co", "2a", 0, 0, 0], ["Sb", "2b", 0, 0, 0.5], ["Sb", "8j", 0.1636, 0.6636, 0.25]], "relaxed_in": "r²SCAN", "starting_structure": "a calculated one, made by putting other elements into a structure from the Materials Project or the Crystallography Open Database and relaxing it with the learned potential PET-OMat"}, "ground_state": {"method": "r²SCAN", "program": "dft", "energy_above_hull_meV_per_atom": 5, "magnetic_order": "antiferromagnetic", "kind_of_order_is_decided_in_this_method": false}, "notes_on_the_results": {"notes": ["By Löwdin's projections, Sb1's p orbital along the axis of Vzz holds 1.29 electrons, and the two across it 1.31 each on average; Sb2's p orbital along the axis of Vzz holds 1.26 electrons, and the two across it 1.31 each on average. These counts move charge from anions to cations, so they compare only between sites with like neighbours, and to about 0.03 electron. In our tests an imbalance of under 0.2 electron followed the gradient poorly.", "At Ti1, Ti2 and Co, a coarser mesh of k-points may change the gradient by up to a quarter, or by 0.04 × 10²¹ V/m² where it is small.", "The remaining notes are on the crystal's structure and ground state.", "The magnetic order is undecided, since the lowest states are too close to rank with confidence.", "A non-collinear magnetic order, of which none was calculated, is likely to be lower.", "In its magnetic order, a distortion shifts atoms by up to 0.01 Å, which is averaged out in the structure that is given."]}, "run_times": {"this_property": ["r²SCAN single point with electric field gradients, 2 runs (32 atoms, spin-polarised): 3.8 min (100 k-points) and 5.4 min (175 k-points) on 16 vCPUs (AMD EPYC).", "r²SCAN single point (32 atoms, 180 k-points, spin-polarised): 7.9 min on 16 vCPUs (AMD EPYC).", "Together these used 4.6 vCPU-hours."]}}